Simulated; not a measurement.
{"formula": "CoSi2", "space_group": "Fm-3m", "property": "sound speeds, the Debye temperature, and rough estimates of the thermal conductivity", "method": {"name": "Christoffel's equation for sound, starting from the crystal as relaxed in optB86b-vdW", "program": "VASP 6.6.1", "run_in": "optB86b-vdW", "by_quantity": ["Debye temperature, longitudinal speed of sound, transverse speed of sound: optB86b-vdW, from the elastic constants"], "in_general": "The elastic constants, from strained cells in the ground state's own method, give the speeds and the Debye temperature. Cahill's model gives the conductivity of a glass, and Slack's formula a rough one for the crystal, with no scattering calculated and the anharmonicity guessed from Poisson's ratio. In our test on 51 measured crystals, with r²SCAN's elastic constants, Slack's was typically off by a factor of 2.6, either way. The ground state's own program gives the stresses. Our own scripts fit the elastic constants to them, and apply the published formulas."}, "values": {"longitudinal_sound_speed_of_a_polycrystal_in_km/s": 7.42, "shear_sound_speed_of_a_polycrystal_in_km/s": 3.71, "Debye_mean_of_the_sound_speeds_in_km/s": 4.13, "highest_sound_speed_in_any_direction_in_km/s": 7.77, "lowest_sound_speed_in_any_direction_in_km/s": 3.06, "acoustic_impedance_of_a_polycrystal_in_MRayl": 37.1, "Debye_temperature_from_the_elastic_constants_in_K": 527, "least_lattice_thermal_conductivity_at_300_K_by_Cahill's_model_in_W/(m_K)": 1.21, "lattice_thermal_conductivity_at_300_K_by_Slack's_formula_in_W/(m_K)": null}, "structure": {"cell": {"a": 5.345}, "sites": [["Co", "4a", 0, 0, 0], ["Si", "8c", 0.25, 0.25, 0.25]], "relaxed_in": "optB86b-vdW", "starting_structure": "a measured one from the Crystallography Open Database"}, "notes_on_the_results": {"notes": ["Sound, from the elastic constants by VASP's optB86b-vdW: in a polycrystal 7.42 km/s lengthwise and 3.71 in shear, from a bulk modulus of 184 GPa, a shear modulus of 68.8 GPa and a density of 5.01 g/cm³. Its acoustic impedance is 37.1 MRayl.", "The three waves' speeds in km/s are 7.01, 4.22 and 4.22 along a. Over all directions they range from 3.06 to 7.77.", "Debye temperature: 527 K, from a mean speed of 4.13 km/s, which is over the single crystal's directions and weights the slowest waves most.", "Cahill's model gives 1.21 W/(m K) at 300 K for the conductivity that its lattice would have as a glass, which is roughly the least that it could have.", "In optB86b-vdW it is a metal, whose electrons carry and scatter heat, so Slack's estimate is left out."]}, "run_times": {"this_calculation": ["The learned potential PET-OMat, finite-difference Hessian to precondition DFT's relaxation, 2 runs (3 atoms): 8 to 10 s each on 4 vCPUs (AMD EPYC).", "VASP, optB86b-vdW relaxation in a fixed cell for the elastic constants, 2 runs (3 atoms, 20×20×20 k-mesh, 3 steps): 3.5 to 4.8 min each on 16 vCPUs (AMD EPYC).", "Together these used 2.2 vCPU-hours."]}}